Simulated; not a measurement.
{"material": "amorphous Fe₇₃B₁₅Ti₁₂", "nominal_atomic_percent": {"B": 15.0, "Fe": 73.0, "Ti": 12.0}, "how_its_cells_were_made": "The learned potential PET-OMat-S 1.0 cooled 4 melts of about 100 atoms (starting temperature 2600 to 2800 K) at 70 to 77 K/ps, with its pressure corrected to DFT's, to 45% of their starting temperature, and then to 300 K in a few ps. VASP, in r²SCAN at one k-point, with collinear spin from a ferromagnetic start, then relaxed each glass's atoms and volume at 0 K. So fast a quench leaves more disorder than a real glass has, and the composition may really crystallise or unmix.", "cell": "Number 1 of 4. One cell's values scatter about the glass's.", "atoms_in_the_cell": {"B": 14, "Fe": 71, "Ti": 12}, "structure": {"method": "A learned potential's quench, relaxed in r²SCAN by VASP.", "cubic_cell_side_angstrom": 10.357, "positions_angstrom": {"B": [[4.33, 0.95, 9.8], [2.62, 1.86, 5.46], [7.65, 9.49, 5.56], [0.24, 7.07, 3.35], [5.61, 3.5, 1.61], [9.41, 3.59, 4.74], [9.61, 2.75, 8.94], [2.95, 10.17, 2.46], [6.47, 6.52, 4.15], [10.21, 6.37, 8.37], [7.82, 8.44, 2.18], [1.14, 7.19, 1.59], [6.59, 2.99, 6.72], [1.6, 4.95, 6.03]], "Fe": [[5.91, 7.3, 2.22], [1.24, 9.24, 6.26], [5.56, 9.67, 6.06], [7.51, 3.88, 0.65], [7.64, 9.18, 7.6], [1.38, 8.81, 3.46], [7.03, 2.1, 2.31], [8.16, 7.01, 8.46], [6.28, 9.77, 1.65], [0.85, 3.08, 5.56], [9.92, 5.25, 6.65], [7.85, 6.5, 0.78], [7.28, 1.04, 6.69], [8.46, 0.11, 2.0], [4.91, 0.29, 3.37], [7.43, 7.36, 5.87], [9.05, 4.82, 9.13], [2.86, 1.79, 3.36], [10.03, 8.84, 8.1], [5.22, 3.14, 9.98], [1.6, 5.89, 10.11], [8.43, 6.84, 3.28], [7.45, 4.94, 7.11], [6.65, 4.84, 2.91], [8.11, 5.23, 4.92], [9.01, 2.92, 6.78], [5.32, 1.65, 7.98], [6.67, 0.99, 10.19], [0.07, 10.06, 10.24], [9.21, 1.68, 3.83], [5.66, 7.45, 10.1], [9.29, 9.25, 4.03], [2.84, 4.12, 4.45], [3.05, 2.48, 9.1], [1.51, 7.15, 7.61], [9.98, 5.79, 1.7], [9.84, 8.42, 1.8], [3.41, 7.58, 9.19], [3.76, 8.29, 2.94], [0.2, 3.94, 0.45], [8.82, 3.97, 2.75], [9.06, 2.02, 0.73], [3.36, 5.82, 6.87], [6.7, 8.68, 3.94], [0.93, 0.78, 4.7], [9.41, 0.07, 6.16], [6.54, 5.27, 9.26], [1.92, 5.63, 2.61], [4.83, 7.51, 5.01], [3.49, 8.42, 6.94], [4.78, 1.59, 1.44], [0.27, 5.26, 4.33], [5.37, 5.36, 0.91], [10.16, 7.42, 10.1], [7.05, 0.67, 4.28], [8.82, 0.79, 8.66], [3.36, 0.67, 7.16], [5.14, 4.03, 7.72], [2.62, 1.11, 0.83], [3.43, 6.79, 1.1], [9.92, 7.44, 5.55], [4.23, 9.45, 0.66], [1.95, 8.9, 0.99], [0.83, 1.9, 9.92], [7.44, 2.88, 8.71], [4.98, 3.04, 3.46], [3.86, 5.23, 9.28], [7.33, 2.99, 4.77], [4.85, 1.95, 5.54], [3.07, 3.35, 6.81], [4.32, 5.74, 3.3]], "Ti": [[5.58, 6.88, 7.53], [3.17, 3.89, 1.36], [2.24, 6.95, 4.91], [0.91, 1.38, 7.42], [8.06, 8.99, 10.19], [1.17, 4.19, 8.24], [5.31, 9.56, 8.64], [2.32, 9.8, 9.0], [3.21, 9.92, 4.89], [0.74, 3.17, 2.86], [0.59, 0.44, 2.22], [5.44, 4.77, 5.4]]}}, "density": {"method": "The volume that VASP's r²SCAN gave after the learned potential's quench.", "known_error": "Against 31 measured amorphous metals it was 3% high on average, and its root-mean-square error in a change was 9%.", "g_per_cm3": 7.01}}